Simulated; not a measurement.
{"formula": "NbSe2Cl2", "space_group": "P-1", "property": "point defect", "of": {"defect": "Br on Cl's site", "site": ["Cl", "2i", 0.1594, 0.9871, 0.7836]}, "method": {"name": "HSE06 supercell at one k-point, with the atoms held where r²SCAN+rVV10 left them after a search in PBEsol, and corrected for its size", "program": "VASP 6.6.1, with our DFT code for the band gap and the permittivities, and pydefect 0.10.1 for the correction", "known_error": "This sort of defect wasn't checked systematically, but donors' levels deeper than 0.1 eV were 0.3 eV from measured ones on average, and anion vacancies' 0.5 eV."}, "notes": ["Charges from +2 to −4 were calculated, in a supercell of 50 atoms whose images lie 10.3 Å apart. There, at one mean-value k-point, away from Γ, VASP relaxed 25 defect structures with PBEsol, and then, with r²SCAN+rVV10, the best at each charge that the defect held. A relaxation stops, often at its first step in the second functional, once it is predicted to gain under 4 meV more in the first or 8 meV in the second, and that gain is counted. One that runs out of steps may have up to 50 meV left. The size correction (after Kumagai and Oba) uses a static permittivity of 4.8 to 8.5 by axis. Of two sites it is on the one that is lowest at a charge of 0, by 0.01 eV in PBEsol. Its other charges were started only there, and on another site its levels may differ.", "An electron that might trap itself beside it wasn't sought. Only the nearest neighbours are listed, so longer bonds may be left out.", "The remaining notes are on the crystal's structure and ground state.", "The gap in r²SCAN+rVV10 is typically 20 to 30% too narrow, by our tests."], "caution": "Some of these results are doubtful; see the notes after them.", "values": {"host_band_gap_eV": 1.88, "stable_charges": null, "transition_levels": [{"charges": "0/-2", "above_valence_band_eV": null, "below_conduction_band_eV": null}]}, "structure": {"cell": {"a": 6.346, "b": 6.54, "c": 7.294, "alpha": 66.94, "beta": 68.6, "gamma": 60.99}, "sites": [["Nb", "2i", 0.128, 0.2427, -0.0001], ["Se", "2i", 0.0837, 0.6048, 0.6672], ["Se", "2i", 0.2684, 0.4539, 0.1455], ["Cl", "2i", 0.1594, 0.9871, 0.7836], ["Cl", "2i", 0.4229, 0.8534, 0.2175]], "relaxed_in": "r²SCAN+rVV10", "starting_structure": "a measured one from the Crystallography Open Database"}, "ground_state": {"method": "r²SCAN+rVV10", "program": "our DFT code", "energy_above_hull_meV_per_atom": 0, "magnetic_order": "none"}, "notes_on_the_results": {"notes": ["VASP then ran HSE06 on five of the defect's structures and on the perfect cell, with the atoms held. Those are the states that were stable in r²SCAN or might become so, and the hybrid hasn't tested any other charge. The valence-band top is the perfect cell's highest level, moved by r²SCAN's step from its k-point to the true top, and the gap of 1.9 eV is HSE06's by our DFT code.", "The study in r²SCAN has these doubts. At a charge of −3 the last electron lies on the host, is repelled by the defect, and is bound by less than the conduction-band bottom moves from r²SCAN to HSE06, so that charge isn't counted. At a charge of −2, but for the move of the conduction-band bottom to HSE06's, electrons are bound hardly more deeply than in the perfect crystal, if at all, and may lie on the host. So that charge isn't counted. Whether a charge more negative than 0 is stable isn't known, since that turns on an energy that this method can't give. The hybrid ran only on its structures, so a level beside a charge of −2 isn't settled here either.", "As the Fermi level rises through the gap, the defect's charge seems to go from 0 to −2. (0/−2) isn't settled, and came out 1.68 eV above the valence-band top and 0.20 eV below the conduction-band bottom. It takes more than one electron at once (negative U), and there the charge −1 lies 0.18 eV higher. No positive state was found to be stable in the gap.", "Counting from the valence-band top, the study from r²SCAN+rVV10's energies, in the same gap, has (0/−2) at 1.52 eV; (−2/−3) at 1.82 eV. Not all of that study's levels are settled.", "At a charge of 0, it has 2 Nb at 2.75 Å, 2 Cl at 3.23 to 3.31 Å and 1 Se at 3.24 Å, where Cl had 2 Nb at 2.61 Å, 2 Cl at 3.08 to 3.28 Å and 1 Se at 3.21 Å. At a charge of −2, it has 2 Nb at 2.74 to 2.84 Å, 2 Cl at 3.20 to 3.29 Å and 1 Se at 3.28 Å, where Cl had 2 Nb at 2.61 Å, 2 Cl at 3.08 to 3.28 Å and 1 Se at 3.21 Å.", "That near the conduction-band bottom, and at so high a charge, (0/−2) may not lie in the gap at all, given the error of the correction for the cell's size."]}, "run_times": {"this_property": ["Our DFT code, r²SCAN single point, 2 runs (10 atoms): 7 s (48 k-points) and 22 s (180 k-points) on 4 vCPUs.", "Our DFT code, r²SCAN single point with band energies, 4 runs (10 atoms): from 10 s (100 k-points, bands at 4 k-points) to 38 s (48 k-points, bands at 190 k-points) on 4 vCPUs (Intel Xeon), summing to 90 s.", "Our DFT code, HSE06 single point with band energies (10 atoms, 72 k-points, bands at 3 k-points): 4.8 min on 16 vCPUs (Intel Xeon Platinum 8259CL).", "Our DFT code, r²SCAN DFPT Γ-point phonons, permittivity and Born charges with their ground state (10 atoms, 100 k-points, further k-points of its own for the field's response): 57 s on 16 vCPUs (AMD EPYC).", "pydefect, finite-size charge corrections, 29 runs: 2 to 3 s each on 4 vCPUs, summing to 65 s.", "Its runs, timed or not, include those on the perfect crystal, and the semilocal search for the defect's structures."]}}